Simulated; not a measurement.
{"formula": "K2Ge2Se5", "space_group": "P2_1/m", "property": "spin–orbit splittings at the band edges", "method": {"name": "r²SCAN with spin–orbit coupling", "program": "dft", "known_error": "In our tests on 11 semiconductors with no atom heavier than tellurium, r²SCAN's split-off energies were typically 5% under the measured ones (in Carrier and Wei, arXiv:cond-mat/0403409), while its gaps are usually too narrow, and its spin splittings have had only one test against measurement (Sakano et al., arXiv:1205.3005)."}, "notes": ["The bands, and so the gap, were made self-consistent with spin–orbit coupling, with no atom moved.", "The crystal has an inversion, which with time reversal keeps every level twofold, so no band's spins are split.", "Coordinates of k are in the reciprocal axes of the conventional cell.", "The remaining notes are on the crystal's structure and ground state.", "The gap in r²SCAN+rVV10 is typically 20 to 30% too narrow, by our tests."], "caution": "The crystal's structure or ground state is in some doubt; see the notes after the results.", "structure": {"cell": {"a": 9.854, "b": 11.677, "c": 9.884, "beta": 91.43}, "sites": [["K", "2e", 0.0806, 0.25, 0.4281], ["K", "2e", 0.4285, 0.25, 0.0854], ["K", "4f", 0.3442, 0.0006, 0.6575], ["Ge", "2e", 0.0841, 0.25, 0.8192], ["Ge", "2e", 0.8175, 0.25, 0.0816], ["Ge", "4f", 0.2454, 0.5863, 0.2471], ["Se", "2e", 0.0553, 0.25, 0.0559], ["Se", "2e", 0.3093, 0.25, 0.7734], ["Se", "2e", 0.6508, 0.25, 0.6481], ["Se", "2e", 0.7684, 0.25, 0.3055], ["Se", "4f", -0.008, 0.0821, 0.7134], ["Se", "4f", 0.2874, 0.5819, 0.011], ["Se", "4f", 0.3368, 0.0766, 0.3393]], "relaxed_in": "r²SCAN+rVV10", "starting_structure": "a measured one from the Crystallography Open Database"}, "values": {"r²SCAN_gap_without_the_coupling_eV": 2.35, "r²SCAN_gap_with_the_coupling_eV": 2.32, "valence_top_at": "near k = (0.42, 0, 0.17)", "conduction_bottom_at": "Γ", "valence_spin_splitting_meV": 0, "valence_spin_splitting_coefficient_α_eV_Å": 0, "conduction_spin_splitting_meV": 0, "conduction_spin_splitting_coefficient_α_eV_Å": 0}, "ground_state": {"method": "r²SCAN+rVV10", "program": "dft", "energy_above_hull_meV_per_atom": 0, "magnetic_order": "none"}, "notes_on_the_results": {"notes": ["Without the coupling, neither edge is a threefold level that lies clear of the other bands, so no split-off energy is given.", "The remaining notes are on the crystal's structure and ground state.", "The crystal's relaxation moved far from the starting structure."]}, "run_times": {"this_property": ["r²SCAN single point (36 atoms, 8 k-points): 43 s on 4 vCPUs (Intel Xeon).", "r²SCAN single point (36 atoms, 36 k-points): 22 s on 16 vCPUs (Intel Xeon).", "r²SCAN single point with band energies, 2 runs (36 atoms, 8 k-points): 49 s (bands at 31 k-points) and 1.8 min (bands at 57 k-points) on 16 vCPUs (Intel Xeon).", "r²SCAN+SOC single point with band energies (36 atoms, 8 k-points, with a search for the band edges over many further k-points): 2.1 min on 16 vCPUs (Intel Xeon).", "Together these used 83 vCPU-minutes."]}}